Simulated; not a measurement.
{"formula": "BaMg2Bi2", "space_group": "P-3m1", "property": "point defect", "of": {"defect": "Li on Mg's site"}, "method": {"name": "r²SCAN+rVV10 supercell at one k-point, searched from several starting structures in PBEsol, corrected for its size, and set against HSE06's band edges", "program": "VASP 6.6.1, with our DFT code for the band edges and the permittivity, and pydefect 0.10.1 for the correction", "known_error": "Twenty-four acceptors' levels were 0.26 eV from measured ones on average, and mostly too deep; formation energies were 0.5 eV off for Schottky and Frenkel pairs, nearly all in halides, and a like calculation of neutral oxygen vacancies was 0.8 eV off."}, "notes": ["Charges from +1 to −1 were calculated, in a supercell of 50 atoms whose images lie 11.8 Å apart. There, at one mean-value k-point, away from Γ, VASP relaxed six defect structures with PBEsol, and then, with r²SCAN+rVV10, the best at each charge that the defect held. A relaxation stops, often at its first step in the second functional, once it is predicted to gain under 4 meV more in the first or 8 meV in the second, and that gain is counted. One that runs out of steps may have up to 50 meV left. The size correction (after Kumagai and Oba) uses a static permittivity of 15.5 to 17.2 by axis.", "Only the nearest neighbours are listed, so longer bonds may be left out.", "The remaining notes are on the crystal's structure and ground state.", "The ground state's two gaps alone don't show whether spin–orbit coupling has inverted the bands.", "Without spin–orbit coupling, the gap in r²SCAN+rVV10 of a compound of Pb, Bi or Po can be far wider than the real one, as it is in PbTe and Bi₂Te₃.", "With spin–orbit coupling a gap in r²SCAN+rVV10 is usually too narrow, unless the bands are inverted, so it needn't be nearer the real one than the gap without."], "values": {"host_band_gap_eV": 1.12, "stable_charges": [0, -1], "transition_levels": [{"charges": "0/-1", "above_valence_band_eV": 0.02, "below_conduction_band_eV": 1.1, "kind": "shallow acceptor"}], "formation_energy_with_fermi_level_at_valence_band_top_eV": {"0": 0.7, "-1": 0.72}, "formation_energy_with_fermi_level_in_mid_gap_eV": 0.15, "growth_for_these_energies": {"favours_the_defect": "most", "chemical_potentials_from_elements_at_0_K_eV": {"Li": -0.62, "Mg": -0.38}, "in_equilibrium_with": ["solid Li₃Ba₂MgBi₄ from Alexandria"]}}, "structure": {"cell": {"a": 4.864, "c": 8.247}, "sites": [["Ba", "1a", 0, 0, 0], ["Mg", "2d", "1/3", "2/3", 0.3778], ["Bi", "2d", "1/3", "2/3", 0.7357]], "relaxed_in": "r²SCAN+rVV10", "starting_structure": "a measured one from the Crystallography Open Database"}, "ground_state": {"method": "r²SCAN+rVV10", "program": "our DFT code", "energy_above_hull_meV_per_atom": 0, "magnetic_order": "none"}, "notes_on_the_results": {"notes": ["Aligned by the mean electrostatic potential, HSE06's valence-band top lies 0.15 eV below r²SCAN+rVV10's, and its conduction-band bottom level with r²SCAN+rVV10's, whose gap is 0.97 eV with the supercell's settings. These values leave out spin–orbit coupling, which narrows the ground state's gap by 0.59 eV. Unless it is said below, a deep level stays put while those edges move, so its depth changes by that edge's shift.", "The level (0/−1) is shallow: no deeper state of its hole was found by a search that began in PBEsol, and a hydrogen-like model with a calculated band mass of 0.33 free-electron masses binds it by roughly 0.018 eV.", "At a charge of −1, it has 4 Bi at 2.94 to 2.98 Å and 3 Mg at 3.38 Å, where Mg had 4 Bi at 2.96 Å and 3 Mg at 3.46 Å.", "With the Fermi level less than 0.41 eV below the conduction-band bottom its energy is below zero, so it would form until it had pushed the Fermi level back."]}, "run_times": {"this_property": ["Our DFT code, r²SCAN single point, 2 runs (5 atoms): 4 s (75 k-points) and 6 s (288 k-points) on 4 vCPUs (AMD EPYC).", "Our DFT code, r²SCAN single point with band energies, 4 runs (5 atoms): from 5 s (75 k-points, bands at 12 k-points) to 8 s (75 k-points, bands at 68 k-points) on 4 vCPUs (AMD EPYC), summing to 26 s.", "Our DFT code, HSE06 single point with band energies (5 atoms, 144 k-points, bands at 2 k-points): 38 s on 16 vCPUs (AMD EPYC).", "Our DFT code, r²SCAN DFPT Γ-point phonons, permittivity and Born charges with their ground state (5 atoms, 196 k-points, 847-point k-mesh for the density and further k-points of its own for the field's response): 57 s on 16 vCPUs (AMD EPYC).", "pydefect, finite-size charge corrections, 5 runs: 2 to 3 s each on 4 vCPUs, summing to 12 s.", "Its runs, timed or not, include those on the perfect crystal, and any on an element, but not those behind its hull of competing phases."]}}